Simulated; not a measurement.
{"conductor": "ZrN (rock salt)", "space_group": "Fm-3m (225)", "shape": "a free-standing (100) film", "atoms_in_the_bare_cut's_repeat": "Zr4N4", "nominal_thickness_nm_at_r²SCAN's_lattice": 0.92, "series": ["The (100) films of ZrN (rock salt)"], "about": "The ballistic conductance counts the channels that are open along the current, with the atoms at rest. It's the most that this perfect periodic structure could pass, with ideal contacts, and isn't a resistivity: a real line conducts far less once it's longer than a mean free path, and roughness can scatter its surface's states most.", "method": "Plane-wave PAW DFT in VASP, in r²SCAN, PBEsol, RPBE and PBEsol+SOC, at 450 eV, with the datasets N and Zr_sv, about 15 Å of vacuum and no dipole correction. The structure is r²SCAN's, and in PBEsol and RPBE it's scaled evenly to that method's own bulk volume, without being relaxed again. PBEsol+SOC adds spin–orbit coupling to PBEsol's converged potential, without further self-consistency. The self-consistent run, which gives the work function, has a Gaussian smearing of 0.06 eV, and k-points that span 60 Å or more. In its fixed potential we took the bands and their slopes at 761 k-points in r²SCAN, on a mesh that is 3 times as fine near the Fermi level. Our own script then continued each level linearly across its cell of that mesh, found the chemical potential at 300 K, and averaged the number of open channels over the electrons' energies. The bulk's values are calculated likewise, along the same direction. The nominal thickness is that of a layer that holds the conductor's atoms at the bulk's mean volume for an atom. The excess energy is at 0 K, over as much of the bulk crystal as its atoms make. 1 fΩ m² is 10⁻¹⁵ Ω m², and one quantum is 77.5 µS.", "structure_found_by": "It's a flat cut through the crystal. It keeps r²SCAN's bulk lattice along its plane, in the shortest repeat. PBEsol relaxed all its atoms, both as cut and from a shaken start with no symmetry. The shaken one ended no lower, to within 5 meV, so r²SCAN then relaxed the other. Longer repeats and other packings weren't searched, so it needn't be the lowest form, and a real film might reconstruct or break up. r²SCAN's relaxation has 0.1 eV of smearing, and k-points that span 40 Å or more. With those it also tried a start with parallel moments and one with mixed signs. No moment of 0.1 μB stayed that lowers the cell by 3 meV, so the final runs start with no spin.", "tests": "Our sums gave free electrons' exact conductance within 1% in one, two and three dimensions, but they can miscount at a node or a small gap, usually upwards, unless the mesh there is very fine. Several metals' bulk conductances are within about 1% of those that a second code, our DFT code, gave by another method, and CoSi's and CuAl2's within 3%. A finer mesh moved most tested bulks' by at most about 1%. In seven films, of Cu, Ru, Mo, NiAl, MoP, CoSi and NbAs, a cutoff of 600 eV, 5 Å more vacuum, denser k-points or a finer mesh for the bands moved r²SCAN's conductance by at most 1.1%, its excess energy by 0.4% and its work function by 0.03 eV (0.7%). ", "lab_check": "The conductance hasn't been checked against measurements. The work functions missed our check, on 24 clean faces of ten elements, in films of 1.5 nm or more, against Derry, Kern and Worth's recommended values (as arXiv:1902.07811 quotes them). On average r²SCAN's were 0.28 eV (5.9%) off, PBEsol's 0.20 eV (4.2%) and RPBE's 0.41 eV (8.7%), mostly too low, where our mark was 5%. Their changes between faces were 38 to 43% off, against a mark of 35%, though about 89% had the right sign.", "results": {"r²SCAN": {"ballistic_conductance_along": {"[011]": {"in_quanta_of_2e2_over_h_per_nm_of_width": 12.4, "per_area_of_the_cross_section_per_fOhm_m2": 1.05, "the_bulk's_per_fOhm_m2": 1.13, "over_the_bulk's": 0.929, "quanta_with_the_chemical_potential_shifted_by_eV": {"-0.2": 11.1, "-0.1": 12.1, "+0.1": 13.1, "+0.2": 13.9}, "conductivity_over_the_bulk's_if_all_states_had_one_lifetime": 0.76}, "[001]": {"in_quanta_of_2e2_over_h_per_nm_of_width": 11.1, "per_area_of_the_cross_section_per_fOhm_m2": 0.938, "the_bulk's_per_fOhm_m2": 1.05, "over_the_bulk's": 0.894, "quanta_with_the_chemical_potential_shifted_by_eV": {"-0.2": 9.99, "-0.1": 10.9, "+0.1": 11.7, "+0.2": 12.5}, "conductivity_over_the_bulk's_if_all_states_had_one_lifetime": 0.76}}, "density_of_states_at_the_chemical_potential_per_eV_and_atom_of_the_conductor": 0.409, "the_bulk's_density_of_states": 0.323, "work_function_eV": 1.96, "excess_energy_eV_per_atom": 0.265, "excess_energy_per_nominal_surface_J_m2": 1.61}, "PBEsol": {"lengths_scaled_by": 0.9931, "ballistic_conductance_along": {"[011]": {"in_quanta_of_2e2_over_h_per_nm_of_width": 12.6, "per_area_of_the_cross_section_per_fOhm_m2": 1.07, "the_bulk's_per_fOhm_m2": 1.14, "over_the_bulk's": 0.936, "quanta_with_the_chemical_potential_shifted_by_eV": {"-0.2": 11.3, "-0.1": 12.3, "+0.1": 13.3, "+0.2": 13.9}, "conductivity_over_the_bulk's_if_all_states_had_one_lifetime": 0.767}, "[001]": {"in_quanta_of_2e2_over_h_per_nm_of_width": 11.2, "per_area_of_the_cross_section_per_fOhm_m2": 0.954, "the_bulk's_per_fOhm_m2": 1.06, "over_the_bulk's": 0.902, "quanta_with_the_chemical_potential_shifted_by_eV": {"-0.2": 10.1, "-0.1": 11.0, "+0.1": 11.9, "+0.2": 12.5}, "conductivity_over_the_bulk's_if_all_states_had_one_lifetime": 0.767}}, "density_of_states_at_the_chemical_potential_per_eV_and_atom_of_the_conductor": 0.412, "the_bulk's_density_of_states": 0.324, "work_function_eV": 2.19, "excess_energy_eV_per_atom": 0.268, "excess_energy_per_nominal_surface_J_m2": 1.66}, "RPBE": {"lengths_scaled_by": 1.0071, "ballistic_conductance_along": {"[011]": {"in_quanta_of_2e2_over_h_per_nm_of_width": 12.4, "per_area_of_the_cross_section_per_fOhm_m2": 1.04, "the_bulk's_per_fOhm_m2": 1.11, "over_the_bulk's": 0.935, "quanta_with_the_chemical_potential_shifted_by_eV": {"-0.2": 11.0, "-0.1": 12.1, "+0.1": 13.2, "+0.2": 14.2}, "conductivity_over_the_bulk's_if_all_states_had_one_lifetime": 0.767}, "[001]": {"in_quanta_of_2e2_over_h_per_nm_of_width": 11.1, "per_area_of_the_cross_section_per_fOhm_m2": 0.928, "the_bulk's_per_fOhm_m2": 1.03, "over_the_bulk's": 0.901, "quanta_with_the_chemical_potential_shifted_by_eV": {"-0.2": 9.83, "-0.1": 10.8, "+0.1": 11.8, "+0.2": 12.8}, "conductivity_over_the_bulk's_if_all_states_had_one_lifetime": 0.767}}, "density_of_states_at_the_chemical_potential_per_eV_and_atom_of_the_conductor": 0.436, "the_bulk's_density_of_states": 0.344, "work_function_eV": 1.97, "excess_energy_eV_per_atom": 0.205, "excess_energy_per_nominal_surface_J_m2": 1.23}, "PBEsol+SOC": {"lengths_scaled_by": 0.9931, "ballistic_conductance_along": {"[011]": {"in_quanta_of_2e2_over_h_per_nm_of_width": 12.4, "per_area_of_the_cross_section_per_fOhm_m2": 1.06, "the_bulk's_per_fOhm_m2": 1.14, "over_the_bulk's": 0.928, "quanta_with_the_chemical_potential_shifted_by_eV": {"-0.2": 11.0, "-0.1": 12.1, "+0.1": 13.3, "+0.2": 13.9}, "conductivity_over_the_bulk's_if_all_states_had_one_lifetime": 0.767}, "[001]": {"in_quanta_of_2e2_over_h_per_nm_of_width": 11.1, "per_area_of_the_cross_section_per_fOhm_m2": 0.944, "the_bulk's_per_fOhm_m2": 1.05, "over_the_bulk's": 0.897, "quanta_with_the_chemical_potential_shifted_by_eV": {"-0.2": 9.93, "-0.1": 10.8, "+0.1": 11.9, "+0.2": 12.4}, "conductivity_over_the_bulk's_if_all_states_had_one_lifetime": 0.767}}, "density_of_states_at_the_chemical_potential_per_eV_and_atom_of_the_conductor": 0.406, "the_bulk's_density_of_states": 0.324}}, "agreement_on_the_conductance_per_area": {"[011]": {"range_across_methods_as_percent_of_their_mean": 3, "it_is": "below the bulk's in every method"}, "[001]": {"range_across_methods_as_percent_of_their_mean": 3, "it_is": "below the bulk's in every method"}}, "inside_the_film": {"about": "In r²SCAN. The shares of the conductance along [011] weigh each state by its projections on the atoms' spheres, which favour d orbitals.", "layers": 4, "spacings_of_the_top_layers_in_the_bulk_and_here_A": [[2.291, 2.249], [2.291, 2.298], [2.291, 2.249]], "percent_of_the_conductance_by_layer_from_the_top": [["ZrN", 23.6], ["ZrN", 26.4], ["ZrN", 26.4], ["ZrN", 23.6]]}, "structure_in_r²SCAN": {"repeat_A": [[3.2402, 0.0, 0.0], [0.0, 3.2402, 0.0]], "currents'_directions": {"[011]": [1.0, 0.0, 0.0], "[001]": [0.707, 0.707, 0.0]}, "atoms_A": [["N", 0.0, 0.0, 7.48], ["Zr", 1.62, 1.62, 7.623], ["N", 1.62, 1.62, 9.758], ["Zr", 0.0, 0.0, 9.844], ["N", 0.0, 0.0, 12.142], ["Zr", 1.62, 1.62, 12.056], ["N", 1.62, 1.62, 14.42], ["Zr", 0.0, 0.0, 14.277]]}, "run_times": ["r²SCAN relaxation of a bulk crystal, in VASP, 2 runs (2 atoms): 19 to 39 s each on 16 vCPUs (AMD EPYC, Intel Xeon).", "r²SCAN bands of a bulk crystal, in VASP (2 atoms): 324 s on 16 vCPUs (Intel Xeon).", "PBEsol relaxation of a bulk crystal, in VASP, 2 runs (2 atoms): 15 to 22 s each on 16 vCPUs (AMD EPYC).", "PBEsol bands of a bulk crystal, in VASP (2 atoms): 155 s on 16 vCPUs (AMD EPYC).", "RPBE relaxation of a bulk crystal, in VASP, 2 runs (2 atoms): 8 to 14 s each on 16 vCPUs (AMD EPYC, Intel Xeon).", "RPBE bands of a bulk crystal, in VASP (2 atoms): 183 s on 16 vCPUs (Intel Xeon).", "PBEsol bands with spin–orbit coupling of a bulk crystal, in VASP (2 atoms): 1,030 s on 16 vCPUs (AMD EPYC).", "PBEsol relaxation of a film, in VASP, 2 runs (8 atoms): 92 to 233 s each on 16 vCPUs (AMD EPYC, Intel Xeon).", "r²SCAN relaxation of a film, in VASP (8 atoms): 157 s on 16 vCPUs (AMD EPYC).", "r²SCAN single point of a film, in VASP, 2 runs (8 atoms): 263 to 356 s each on 16 vCPUs (AMD EPYC).", "r²SCAN bands of a film, in VASP (8 atoms): 1,868 s on 16 vCPUs (AMD EPYC).", "r²SCAN single point of a bulk crystal, in VASP (2 atoms): 85 s on 16 vCPUs (AMD EPYC).", "PBEsol bands of a film, in VASP (8 atoms): 993 s on 16 vCPUs (AMD EPYC).", "PBEsol single point of a bulk crystal, in VASP (2 atoms): 40 s on 16 vCPUs (AMD EPYC).", "RPBE bands of a film, in VASP (8 atoms): 842 s on 16 vCPUs (AMD EPYC).", "RPBE single point of a bulk crystal, in VASP (2 atoms): 40 s on 16 vCPUs (AMD EPYC).", "PBEsol bands with spin–orbit coupling of a film, in VASP (8 atoms): 2,823 s on 16 vCPUs (AMD EPYC)."]}